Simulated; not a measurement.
{"formula": "Cu4In", "space_group": "Imma", "property": "electric field gradients and quadrupole couplings", "method": {"name": "r²SCAN", "program": "dft", "known_error": "In our tests on 74 crystals, 83 quadrupole couplings of various elements lay typically 10% from the measured ones, and within 25% four times in five, though small ones can be far off."}, "notes": ["The gradients are for atoms at rest. Vzz is the tensor's principal value of largest size. A coupling is the size of eQVzz/h, for the isotope's tabulated quadrupole moment Q (Stone, IAEA, INDC(NDS)-0833, 2021). A site's number counts its element's sites in the structure's order.", "Spin–orbit coupling is left out, which can move the gradients at and beside In. In our tests it moved some heavy elements' by next to nothing, and Bi's in Bi₂Se₃ by over half."], "caution": "Some of these results are doubtful; see the notes after them.", "values": {"sites": {"Cu1": {"Vzz_1e21_V_per_m2": -2.7, "asymmetry": 0.37, "Vzz_axis": "at 27° to its shortest bond (to Cu)", "isotope": "63Cu", "quadrupole_coupling_size_MHz": 14.4, "highest_NQR_line_MHz": 7.35}, "Cu2": {"Vzz_1e21_V_per_m2": -1.99, "asymmetry": 0.06, "Vzz_axis": "along a", "isotope": "63Cu", "quadrupole_coupling_size_MHz": 10.6, "highest_NQR_line_MHz": 5.3}, "Cu3": {"Vzz_1e21_V_per_m2": 1.67, "asymmetry": 0.13, "Vzz_axis": "along b (towards a neighbouring Cu)", "isotope": "63Cu", "quadrupole_coupling_size_MHz": 8.87, "highest_NQR_line_MHz": 4.45}, "In": {"Vzz_1e21_V_per_m2": 5.82, "asymmetry": 0.81, "isotope": "115In", "quadrupole_coupling_size_MHz": 109, "highest_NQR_line_MHz": 17.1}}}, "structure": {"cell": {"a": 4.064, "b": 5.287, "c": 12.509}, "sites": [["Cu", "4a", 0, 0, 0], ["Cu", "4e", 0, 0.25, 0.3848], ["Cu", "8h", 0, 0.0193, 0.1967], ["In", "4e", 0, 0.25, 0.6069]], "relaxed_in": "r²SCAN", "starting_structure": "a calculated one from the Alexandria database"}, "ground_state": {"method": "r²SCAN", "program": "dft", "energy_above_hull_meV_per_atom": 42, "magnetic_order": "none"}, "notes_on_the_results": {"notes": ["At Cu3, a coarser mesh of k-points changes the gradient by 5%.", "By Löwdin's projections, Cu1's d orbitals hold 9.78 electrons, and dxy + dx²−y² − (dxz + dyz)/2 − dz² is −0.02, with z along the axis of Vzz; Cu2's d orbitals hold 9.78 electrons, and dxy + dx²−y² − (dxz + dyz)/2 − dz² is −0.02, with z along the axis of Vzz; Cu3's d orbitals hold 9.79 electrons, and dxy + dx²−y² − (dxz + dyz)/2 − dz² is −0.02, with z along the axis of Vzz. These counts move charge from anions to cations, so they compare only between sites with like neighbours, and to about 0.03 electron. A positive imbalance makes Vzz more positive, but uneven p orbitals, which aren't counted, often outweigh it.", "At In, a coarser mesh of k-points may change the gradient by up to a quarter, or by 0.04 × 10²¹ V/m² where it is small.", "Where the asymmetry is near 1, Vzz's sign and axis say little."]}, "run_times": {"this_property": ["r²SCAN single point with electric field gradients, 2 runs (10 atoms): 33 s (1,536 k-points) and 51 s (3,000 k-points) on 16 vCPUs (Intel Xeon).", "r²SCAN single point (10 atoms, 648 k-points): 29 s on 4 vCPUs (AMD EPYC).", "Together these used 24 vCPU-minutes."]}}